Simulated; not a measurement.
{"series": "A molecule breaks one of a surface atom's bonds (the etchant: H₂O₂; the proton's relay: none; the surface: Si(100)-(2×1), with one H on each dimer atom; the site: 1; the atom's end groups: H; the atom's bonds to the solid: 3; the reacting element: Ge; the kind of bond: one to the solid)", "what_changes": "the bond", "about": "These values are gathered from the members' own records, and the series may have further members that aren't given here. A pair of members is compared in the methods that have both. The methods disagree on it if two put it in opposite orders, each by more than any stated margin, and it's otherwise too close to tell if one is within that margin. Signs are counted likewise. A percentage is null where the mean size is within the margin. Agreement between methods doesn't show that they're right.", "quantities": [{"quantity": "the adsorption energy, in eV", "methods_and_checks": ["Plane-wave PAW DFT on slabs in the DFT code, with no zero-point terms. A learned potential proposed the structures, r²SCAN+rVV10 converged them, and any other method is a single point on those. Where 17 saddles from the same search were set against experiments, mostly for small molecules on silicon and metals, r²SCAN+rVV10's energy from the gas was off by 0.38 eV on average (70% of their mean size), and too low in 16. Against seven measured activation energies of eliminations from silanes, halodisilanes and germanes in the gas, r²SCAN+rVV10 with zero-point terms was off by 0.18 eV on average (8%), and missed our mark on the changes between like reactions (0.28 eV off, or about 100% of their mean size). On those molecules ωB97M-V (7%) and CCSD(T) (5%) met our marks. The highest step of one atom's removal didn't predict the measured activation energies of eight whole etches of Si and SiO₂, and missed our mark. Three of those, all by halogens or their atoms, had a stage for which no path to a stable product was found, and the other five were off by 0.8 eV on average (about 80%). RPBE has no dispersion term, so can put a state that dispersion binds, as it does a large adsorbed molecule, far too high. The methods' agreement is therefore also counted without it."], "members": [{"member": "to *Si (a back bond)", "note": "Its own record lists a doubt. A search for the etchant's first reaction there has a record of its own.", "r²SCAN+rVV10": -0.31, "HSE06-D3(BJ)": -0.27, "rev-vdW-DF2": -0.27, "RPBE": 0.15, "ωB97M-V": -0.3}, {"member": "to *SiH (a dimer bond)", "note": "Its own record lists a doubt. A search for the etchant's first reaction there has a record of its own.", "r²SCAN+rVV10": -0.31, "HSE06-D3(BJ)": -0.27, "rev-vdW-DF2": -0.27, "RPBE": 0.15, "ωB97M-V": -0.3}], "agreement": {"margin": 0.03, "all methods but RPBE": {"on_each_member's_sign": {"agree": 2, "disagree": 0}, "on_each_pair's_order": {"agree": 0, "disagree": 0, "too_close_to_tell": 1}}, "all methods": {"on_each_member's_sign": {"agree": 0, "disagree": 2}, "on_each_pair's_order": {"agree": 0, "disagree": 0, "too_close_to_tell": 1}}, "HSE06-D3(BJ) against r²SCAN+rVV10": {"on_each_member's_sign": {"agree": 2, "disagree": 0}, "on_each_pair's_order": {"agree": 0, "disagree": 0, "too_close_to_tell": 1}, "mean_difference": 0.04, "mean_absolute_difference_as_percent_of_the_mean_size": 12.9, "mean_absolute_difference_in_changes_between_members_as_percent_of_their_mean_size": null}, "rev-vdW-DF2 against r²SCAN+rVV10": {"on_each_member's_sign": {"agree": 2, "disagree": 0}, "on_each_pair's_order": {"agree": 0, "disagree": 0, "too_close_to_tell": 1}, "mean_difference": 0.04, "mean_absolute_difference_as_percent_of_the_mean_size": 12.9, "mean_absolute_difference_in_changes_between_members_as_percent_of_their_mean_size": null}, "ωB97M-V against r²SCAN+rVV10": {"on_each_member's_sign": {"agree": 2, "disagree": 0}, "on_each_pair's_order": {"agree": 0, "disagree": 0, "too_close_to_tell": 1}, "mean_difference": 0.01, "mean_absolute_difference_as_percent_of_the_mean_size": 3.2, "mean_absolute_difference_in_changes_between_members_as_percent_of_their_mean_size": null}, "RPBE against r²SCAN+rVV10": {"on_each_member's_sign": {"agree": 0, "disagree": 2}, "on_each_pair's_order": {"agree": 0, "disagree": 0, "too_close_to_tell": 1}, "mean_difference": 0.46, "mean_absolute_difference_as_percent_of_the_mean_size": 148.4, "mean_absolute_difference_in_changes_between_members_as_percent_of_their_mean_size": null}}}, {"quantity": "the reaction energy, in eV", "methods_and_checks": ["Plane-wave PAW DFT on slabs in the DFT code, with no zero-point terms. A learned potential proposed the structures, r²SCAN+rVV10 converged them, and any other method is a single point on those. Where 17 saddles from the same search were set against experiments, mostly for small molecules on silicon and metals, r²SCAN+rVV10's energy from the gas was off by 0.38 eV on average (70% of their mean size), and too low in 16. Against seven measured activation energies of eliminations from silanes, halodisilanes and germanes in the gas, r²SCAN+rVV10 with zero-point terms was off by 0.18 eV on average (8%), and missed our mark on the changes between like reactions (0.28 eV off, or about 100% of their mean size). On those molecules ωB97M-V (7%) and CCSD(T) (5%) met our marks. The highest step of one atom's removal didn't predict the measured activation energies of eight whole etches of Si and SiO₂, and missed our mark. Three of those, all by halogens or their atoms, had a stage for which no path to a stable product was found, and the other five were off by 0.8 eV on average (about 80%). RPBE has no dispersion term, so can put a state that dispersion binds, as it does a large adsorbed molecule, far too high. The methods' agreement is therefore also counted without it."], "members": [{"member": "to *Si (a back bond)", "note": "Its own record lists a doubt. A search for the etchant's first reaction there has a record of its own.", "r²SCAN+rVV10": -3.48, "HSE06-D3(BJ)": -3.27, "rev-vdW-DF2": -3.28, "RPBE": -2.61, "ωB97M-V": -3.49}, {"member": "to *SiH (a dimer bond)", "note": "Its own record lists a doubt. A search for the etchant's first reaction there has a record of its own.", "r²SCAN+rVV10": -4.58, "HSE06-D3(BJ)": -4.45, "rev-vdW-DF2": -4.32, "RPBE": -3.71, "ωB97M-V": -4.6}], "agreement": {"margin": 0.03, "all methods but RPBE": {"on_each_member's_sign": {"agree": 2, "disagree": 0}, "on_each_pair's_order": {"agree": 1, "disagree": 0}}, "all methods": {"on_each_member's_sign": {"agree": 2, "disagree": 0}, "on_each_pair's_order": {"agree": 1, "disagree": 0}}, "HSE06-D3(BJ) against r²SCAN+rVV10": {"on_each_member's_sign": {"agree": 2, "disagree": 0}, "on_each_pair's_order": {"agree": 1, "disagree": 0}, "mean_difference": 0.17, "mean_absolute_difference_as_percent_of_the_mean_size": 4.2, "mean_absolute_difference_in_changes_between_members_as_percent_of_their_mean_size": 7.3}, "rev-vdW-DF2 against r²SCAN+rVV10": {"on_each_member's_sign": {"agree": 2, "disagree": 0}, "on_each_pair's_order": {"agree": 1, "disagree": 0}, "mean_difference": 0.23, "mean_absolute_difference_as_percent_of_the_mean_size": 5.7, "mean_absolute_difference_in_changes_between_members_as_percent_of_their_mean_size": 5.5}, "ωB97M-V against r²SCAN+rVV10": {"on_each_member's_sign": {"agree": 2, "disagree": 0}, "on_each_pair's_order": {"agree": 1, "disagree": 0}, "mean_difference": -0.015, "mean_absolute_difference_as_percent_of_the_mean_size": 0.4, "mean_absolute_difference_in_changes_between_members_as_percent_of_their_mean_size": 0.9}, "RPBE against r²SCAN+rVV10": {"on_each_member's_sign": {"agree": 2, "disagree": 0}, "on_each_pair's_order": {"agree": 1, "disagree": 0}, "mean_difference": 0.87, "mean_absolute_difference_as_percent_of_the_mean_size": 21.6, "mean_absolute_difference_in_changes_between_members_as_percent_of_their_mean_size": 0.0}}}]}